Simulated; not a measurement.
{"formula": "CdBeTe2", "space_group": "Pmn2_1", "property": "orbital make-up of the electronic states", "method": {"name": "r²SCAN+rVV10, with Löwdin's projections of the states", "program": "our DFT code", "known_error": "In our tests on 61 crystals, our DFT code and VASP agreed within 0.05 eV on a centre and 1 point on a share nine times in ten, but another choice of orbitals often changes a share by 10 to 60% of itself, and typically moves a centre by 0.1 eV, or by 0.3 for an early metal's d and 0.7 for a metal's p."}, "notes": ["Our DFT code projects the states on free atoms' orbitals, made orthogonal by Löwdin's method, and our own script averages over energy, so counts and shares are approximate.", "A shell's centre is the mean energy of the middle 80% of its filled states, over all its element's atoms, and its marks are the means around their 10% and 90% points. Its count includes its share of the bonds, so a formally empty shell has one too.", "In our tests against measurement (in arXiv:1505.05245 and arXiv:2007.11150), r²SCAN put the d states of Zn and Cd 1.6 to 3.2 eV too high.", "Energies are from the valence-band top, and states are counted down to −17 eV. A shell may have gaps between its marks, so its centre is a mean and needn't be a level. Weight in a distant band can pull a mark far out, and the centre too.", "The shares of the highest filled and the lowest empty state are means over any states that are degenerate with them. Those within 0.3 eV can differ, since a flatter band nearby can outweigh that state.", "These states are calculated without spin–orbit coupling, which would split Te 5p.", "The remaining notes are on the crystal's structure and ground state.", "The gap in r²SCAN+rVV10 is typically 20 to 30% too narrow, by our tests.", "With spin–orbit coupling a gap in r²SCAN+rVV10 is usually too narrow, so it needn't be nearer the real one than the gap without."], "caution": "Some of these results are doubtful; see the notes after them.", "structure": {"cell": {"a": 4.235, "b": 8.678, "c": 6.062}, "sites": [["Cd", "2a", 0, 0.1442, 0], ["Be", "2a", 0, 0.6098, -0.0005], ["Te", "2a", 0, 0.4031, 0.277], ["Te", "2a", 0, 0.8522, 0.2005]], "relaxed_in": "r²SCAN+rVV10", "starting_structure": "a calculated one from the Alexandria database"}, "values": {"filled_shells": {"Cd 4d": {"electrons_per_atom": 10.0, "centre_eV": -8.64, "lower_mark_eV": -8.8, "upper_mark_eV": -8.4}, "Te 5s": {"electrons_per_atom": 1.6, "centre_eV": -11.25, "lower_mark_eV": -11.9, "upper_mark_eV": -8.1}, "Te 5p": {"electrons_per_atom": 4.6, "centre_eV": -2.6, "lower_mark_eV": -4.8, "upper_mark_eV": -0.9}}, "shares_within_0.3_eV_of_the_valence_band_top_percent": {"Te 5p": 93, "Cd 4d": 3, "the rest": 4}, "shares_within_0.3_eV_of_the_conduction_band_bottom_percent": {"Te 5p": 11, "Te 5s": 9, "the rest": 79}, "shares_of_the_highest_filled_state_percent": {"Te 5p": 95, "Cd 4d": 3, "the rest": 2}, "shares_of_the_lowest_empty_state_percent": {"Te 5s": 10, "Te 5p": 9, "the rest": 81}}, "ground_state": {"method": "r²SCAN+rVV10", "program": "our DFT code", "energy_above_hull_meV_per_atom": 39, "magnetic_order": "none"}, "notes_on_the_results": {"notes": ["The rest of the states lies in shells that aren't named, such as most elements' outer s, or in no orbital, as between the atoms. At the conduction-band bottom it is so large that the named shells are a poor description. Most metals' empty p shells aren't projected on, so their neighbours' counts and shares take in part of that weight.", "The remaining notes are on the crystal's structure and ground state.", "Another structure of this formula, one built by analogy in space group I-42d, lies 21 meV per atom below the crystal."]}, "run_times": {"this_property": ["Our DFT code, r²SCAN+rVV10 single point with density of states (8 atoms, 72 k-points, 819-point k-mesh for the density of states): 22 s on 16 vCPUs (AMD EPYC)."]}}